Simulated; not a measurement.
{"formula": "YbIn3", "space_group": "Pm-3m", "property": "sound speeds, the Debye temperature, and rough estimates of the thermal conductivity", "method": {"name": "Christoffel's equation for sound, starting from the crystal as relaxed in PBE", "program": "dft", "run_in": "PBE", "by_quantity": ["Debye temperature, longitudinal speed of sound, transverse speed of sound: PBE, from the elastic constants"], "in_general": "The elastic constants, from strained cells in the ground state's own method, give the speeds and the Debye temperature. Cahill's model gives the conductivity of a glass, and Slack's formula a rough one for the crystal, with no scattering calculated and the anharmonicity guessed from Poisson's ratio. In our test on 51 measured crystals, with r²SCAN's elastic constants, Slack's was typically off by a factor of 2.6, either way. The ground state's own program gives the stresses. Our own scripts fit the elastic constants to them, and apply the published formulas."}, "structure": {"cell": {"a": 4.668}, "sites": [["Yb", "1a", 0, 0, 0], ["In", "3c", 0, 0.5, 0.5]], "relaxed_in": "PBE", "starting_structure": "a measured one from the Crystallography Open Database"}, "values": {"longitudinal_sound_speed_of_a_polycrystal_in_km/s": 3.03, "shear_sound_speed_of_a_polycrystal_in_km/s": 1.76, "Debye_mean_of_the_sound_speeds_in_km/s": 1.95, "highest_sound_speed_in_any_direction_in_km/s": 3.13, "lowest_sound_speed_in_any_direction_in_km/s": 1.58, "acoustic_impedance_of_a_polycrystal_in_MRayl": 25.6, "Debye_temperature_from_the_elastic_constants_in_K": 197, "least_lattice_thermal_conductivity_at_300_K_by_Cahill's_model_in_W/(m_K)": 0.41, "lattice_thermal_conductivity_at_300_K_by_Slack's_formula_in_W/(m_K)": null}, "notes_on_the_results": {"notes": ["Sound, from the elastic constants by the DFT code's PBE: in a polycrystal 3.03 km/s lengthwise and 1.76 in shear, from a bulk modulus of 42.5 GPa, a shear modulus of 26.1 GPa and a density of 8.45 g/cm³. Its acoustic impedance is 25.6 MRayl.", "The three waves' speeds in km/s are 2.90, 1.89 and 1.89 along a. Over all directions they range from 1.58 to 3.13.", "Debye temperature: 197 K, from a mean speed of 1.95 km/s, which is over the single crystal's directions and weights the slowest waves most.", "Cahill's model gives 0.41 W/(m K) at 300 K for the conductivity that its lattice would have as a glass, which is roughly the least that it could have.", "In PBE it is a metal, whose electrons carry and scatter heat, so Slack's estimate is left out."]}, "run_times": {"this_calculation": ["PBE relaxation in a fixed cell for the elastic constants, 2 runs (4 atoms, 16×16×16 k-mesh, 1 step): 21 to 27 s each on 16 vCPUs."]}}